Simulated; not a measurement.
{"formula": "Ir7Al", "space_group": "Fm-3m", "property": "relaxed structure and formation energy", "method": {"name": "r²SCAN", "program": "dft", "known_error": "On alloys and other crystals with few anions or none in our tests, it missed measured formation enthalpies by 0.05 eV per atom and volumes by 1.5% on average. Its competing phases and elements may have used one too. Put on one zero, their energies agreed within 0.13 meV per atom in nine of ten, but about one magnetic run in fifty ended in another state."}, "notes": ["A learned potential took the relaxation's first steps, and DFT finished it. No distortion of lower symmetry was looked for, except any that an order of spins or orbitals brings, so the crystal may be unstable against one.", "The values with spin–orbit coupling rest on a further run, with no atom moved. All the others leave it out.", "The hull is built from a list of measured and predicted phases of these elements, in the same method. Most of those were relaxed by a learned potential and then loosely by DFT, which in a few left the potential's cell as it was.", "In our tests the cohesive energies of 22 transition metals missed by 0.4 eV per atom on average, and a compound carries its elements' errors in proportion.", "The states at the Fermi level are averaged over about 0.1 eV.", "A label such as Ir1 counts that element's sites, in the structure's order.", "The formation energy is relative to fcc Ir and fcc Al.", "Our list of phases has no other structure of this formula, so none was compared."], "structure": {"cell": {"a": 7.672}, "sites": [["Ir", "4a", 0, 0, 0], ["Ir", "24d", 0, 0.25, 0.25], ["Al", "4b", 0.5, 0.5, 0.5]], "relaxed_in": "r²SCAN", "before_relaxation": {"source": "a calculated one from the Alexandria database", "space_group": "Fm-3m", "cell": {"a": 7.723}, "sites": [["Ir", "4a", 0, 0, 0], ["Ir", "24d", 0, 0.25, 0.25], ["Al", "4b", 0.5, 0.5, 0.5]]}}, "values": {"formation_energy_eV_per_atom": -0.248, "energy_above_hull_meV_per_atom": 11, "cohesive_energy_eV_per_atom": 6.93, "band_gap_eV": 0.0, "states_at_fermi_level_per_eV_per_atom": 0.64, "unenhanced_sommerfeld_coefficient_mJ_per_K2_per_mol_of_atoms": 1.52, "density_g_per_cm3": 20.19, "volume_Å3_per_atom": 14.11, "magnetic_order": "none", "formation_energy_with_spin_orbit_eV_per_atom": -0.253, "band_gap_with_spin_orbit_eV": 0.0, "states_at_fermi_level_with_spin_orbit_per_eV_per_atom": 0.7, "dimensions_of_bonding": 3, "is_polar": false, "nearest_neighbours_Å": {"Ir–Al": 2.71, "Ir–Ir": 2.71}, "neighbours": {"Ir1": "12 Ir at 2.71 Å [cuboctahedron]", "Ir2": "10 Ir at 2.71 Å and 2 Al at 2.71 Å [cuboctahedron]", "Al": "12 Ir at 2.71 Å [cuboctahedron]"}, "lowest_mixture_of_other_formulas": [{"formula": "Ir", "share_of_atoms": 0.75}, {"formula": "IrAl", "space_group": "Pm-3m", "share_of_atoms": 0.25, "formation_energy_eV_per_atom": -1.037, "structure_is_from": "the Materials Project"}], "energy_above_that_mixture_meV_per_atom": 11}, "notes_on_the_results": {"notes": ["The relaxed crystal is itself among the listed phases, one from Alexandria.", "No lower state came from starting with parallel or opposed spins."]}, "run_times": {"relaxation_and_ground_state": ["The learned potential PET-MAD, first guess at the structure, which DFT may not use (8 atoms): 9 s on 4 vCPUs (Intel Xeon).", "r²SCAN single point, 11 runs (8 atoms): from 3 s to 8 s (both of those: 7×7×7 k-mesh, spin-polarised, light settings) on 4 vCPUs (AMD EPYC), summing to 65 s.", "r²SCAN single point (16 atoms, 216 k-points, spin-polarised, light settings): 16 s on 16 vCPUs (AMD EPYC).", "r²SCAN relaxation (8 atoms, 7×7×7 k-mesh, 4 steps): 8 s on 4 vCPUs (AMD EPYC).", "r²SCAN single point with band energies (8 atoms, 432 k-points, bands at 72 k-points): 6 s on 4 vCPUs (AMD EPYC).", "r²SCAN single point with density of states (8 atoms, 6×6×6 k-mesh, 12×12×12 k-mesh for the density of states): 5 s on 4 vCPUs (AMD EPYC).", "r²SCAN+SOC single point with density of states (8 atoms, 6×6×6 k-mesh, 12×12×12 k-mesh for the density of states): 6 s on 16 vCPUs (AMD EPYC).", "Together these used 12 vCPU-minutes."]}}